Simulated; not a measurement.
{"formula": "Ca5GaBr5", "space_group": "C2/m", "property": "relaxed structure and formation energy", "method": {"name": "r²SCAN+rVV10", "program": "dft"}, "notes": ["A learned potential took the relaxation's first steps, and DFT finished it. No distortion of lower symmetry was looked for, except any that an order of spins or orbitals brings, so the crystal may be unstable against one.", "The hull is built from a list of measured and predicted phases of these elements, in the same method. Most of those were relaxed by a learned potential and then loosely by DFT, which in a few left the potential's cell as it was.", "A label such as Ca1 counts that element's sites, in the structure's order.", "The formation energy is relative to fcc Ca, α-Ga and solid Br₂.", "Our list of phases has no other structure of this formula, so none was compared."], "caution": "Some of these results are doubtful; see the notes after them.", "structure": {"cell": {"a": 14.124, "b": 5.885, "c": 8.587, "beta": 108.2}, "sites": [["Ca", "2a", 0, 0, 0], ["Ca", "4i", 0.3521, 0, 0.6902], ["Ca", "4i", 0.354, 0, 0.1614], ["Ga", "2b", 0, 0.5, 0], ["Br", "2d", 0, 0.5, 0.5], ["Br", "4i", 0.1795, 0, 0.8354], ["Br", "4i", 0.1992, 0, 0.3479]], "relaxed_in": "r²SCAN+rVV10", "before_relaxation": {"source": "a guess, made by putting other elements into another crystal's structure, and relaxing or resizing it with learned potentials", "space_group": "C2/m", "cell": {"a": 14.224, "b": 5.895, "c": 8.629, "beta": 108.01}, "sites": [["Ca", "2a", 0, 0, 0], ["Ca", "4i", 0.3509, 0, 0.688], ["Ca", "4i", 0.3545, 0, 0.1651], ["Ga", "2b", 0, 0.5, 0], ["Br", "2d", 0, 0.5, 0.5], ["Br", "4i", 0.1833, 0, 0.8445], ["Br", "4i", 0.1972, 0, 0.3474]]}}, "values": {"formation_energy_eV_per_atom": -1.67, "energy_above_hull_meV_per_atom": 14, "cohesive_energy_eV_per_atom": 3.63, "band_gap_eV": 0.72, "gap_is_direct": false, "least_direct_gap_eV": 0.8, "density_g_per_cm3": 3.28, "volume_Å3_per_atom": 30.82, "magnetic_order": "none", "dimensions_of_bonding": 3, "is_polar": false, "nearest_neighbours_Å": {"Ca–Ga": 2.82, "Ca–Br": 2.98}, "neighbours": {"Ca1": "2 Ga at 2.94 Å (180° apart) and 4 Br (2 at 3.27 and 2 at 3.40 Å)", "Ca2 and Ca3": "1 Ga at 2.82 Å and 5 Br at 2.98 to 3.10 Å", "Ga": "6 Ca (4 at 2.82 and 2 at 2.94 Å) [octahedron]", "Br1": "4 Ca (2 at 2.99 and 2 at 3.03 Å)", "Br2": "5 Ca at 2.98 to 3.27 Å", "Br3": "5 Ca at 3.02 to 3.40 Å"}, "shortest_distances_of_other_pairs_Å": {"Ca–Ca": 3.94}, "lowest_mixture_of_other_formulas": [{"formula": "CaBr2", "space_group": "R-3m", "share_of_atoms": 0.676, "formation_energy_eV_per_atom": -2.298, "structure_is_from": "Alexandria"}, {"formula": "Ca28Ga11", "space_group": "Imm2", "share_of_atoms": 0.308, "formation_energy_eV_per_atom": -0.363, "structure_is_from": "the Materials Project"}, {"formula": "Ca2GaBr", "space_group": "P2_1/m", "share_of_atoms": 0.016, "formation_energy_eV_per_atom": -1.166, "structure_is_by_analogy": true}], "energy_above_that_mixture_meV_per_atom": 14}, "notes_on_the_results": {"notes": ["Through its 4 Br, Ca1 shares edges with 2 Ca, and corners with 12 Ca (Ca–Br–Ca 78 to 178°). Through its 5 Br, Ca2 shares edges with 5 Ca, and corners with 9 Ca (Ca–Br–Ca 78 to 180°). Through its 5 Br, Ca3 shares edges with 6 Ca, and corners with 7 Ca (Ca–Br–Ca 81 to 180°). That count leaves out Ga.", "The CaBr₂ in the mixture lies 7 meV per atom below a measured form, which is in space group Pnnm (COD 4031227).", "The relaxed crystal is itself among the listed phases, one built by analogy with a form of Sr₅GaBr₅.", "No moments survive from a start with parallel spins.", "The band gap is indirect, from Γ to the zone-boundary point k = (1, 0, 0). The least direct gap lies at the zone-boundary point k = (1, 0, 0). Here k is in the reciprocal axes of the conventional cell.", "At its size, the gap in r²SCAN+rVV10 is typically 20 to 40% too narrow, by our tests, and can be under half the real one."], "on_the_method": {"known_error": "On compounds with a large volume per atom in our tests, it missed measured formation enthalpies by 0.06 eV per atom and volumes by 1.7% on average. Its competing phases and elements may have used any of our builds. Put on one zero, their energies agreed within 0.13 meV per atom in nine of ten, but about one magnetic run in fifty ended in another state."}}, "run_times": {"relaxation_and_ground_state": ["The learned potential PET-MAD, first guess at the structure, which DFT may not use (11 atoms): 11 s on 4 vCPUs (AMD EPYC).", "r²SCAN+rVV10 single point (11 atoms, 30 k-points, spin-polarised): 17 s on 4 vCPUs (Intel Xeon).", "r²SCAN+rVV10 single point (11 atoms, 135 k-points): 7 s on 16 vCPUs (Intel Xeon).", "r²SCAN+rVV10 relaxation (11 atoms, 50 k-points, 5 steps): 9 s on 16 vCPUs (Intel Xeon).", "r²SCAN+rVV10 single point with band energies, 3 runs (11 atoms, 72 k-points): from 9 s (bands at 44 k-points) to 12 s (bands at 33 k-points) on 16 vCPUs (Intel Xeon), summing to 33 s.", "Together these used 15 vCPU-minutes."]}}